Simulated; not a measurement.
{"material": "amorphous Ge₂₅Sb₂₀Si₇Te₄₈", "nominal_atomic_percent": {"Ge": 25.0, "Sb": 20.0, "Si": 7.0, "Te": 48.0}, "how_its_cells_were_made": "A learned potential (a NEP) cooled 6 melts of about 100 atoms (starting temperature 1200 K) at 0.7 K/ps, under 0.3 GPa, and another, PET-MAD, annealed them. VASP, in r²SCAN+rVV10 without spin, then relaxed each glass's atoms and volume at 0 K. The melts were cooled under a load, which was chosen to bring six trial glasses near their measured densities. So fast a quench leaves more disorder than a real glass has, and the composition may really crystallise or unmix.", "cell": "Number 5 of 6. One cell's values scatter about the glass's.", "atoms_in_the_cell": {"Ge": 25, "Sb": 20, "Si": 7, "Te": 48}, "structure": {"method": "A learned potential's quench, last relaxed in r²SCAN+rVV10 by our DFT code.", "cubic_cell_side_angstrom": 14.744, "positions_angstrom": {"Ge": [[1.53, 8.18, 11.19], [3.27, 0.63, 4.74], [13.97, 1.93, 13.63], [9.83, 9.1, 0.94], [12.76, 10.68, 12.76], [5.52, 7.02, 12.2], [1.04, 6.88, 3.88], [3.89, 6.19, 6.56], [9.55, 8.64, 13.14], [7.59, 7.84, 6.41], [11.23, 0.4, 11.23], [13.43, 8.5, 6.86], [4.55, 1.12, 2.64], [13.61, 8.54, 11.8], [3.54, 8.68, 6.29], [9.91, 13.54, 4.25], [4.38, 10.31, 0.43], [6.37, 1.42, 14.04], [4.0, 0.68, 8.44], [8.38, 0.05, 10.07], [4.16, 4.38, 0.41], [12.59, 4.7, 10.62], [7.46, 12.81, 1.01], [14.31, 14.13, 2.06], [6.56, 11.28, 11.03]], "Sb": [[10.26, 10.51, 9.49], [0.62, 10.75, 3.7], [7.69, 9.21, 9.48], [3.1, 5.28, 8.97], [13.26, 10.54, 0.6], [8.57, 2.19, 2.34], [11.09, 0.75, 2.73], [1.04, 2.27, 4.59], [10.8, 7.19, 6.6], [0.74, 11.9, 6.36], [6.31, 4.09, 13.46], [7.79, 0.76, 6.52], [14.03, 5.42, 6.49], [4.91, 2.45, 10.23], [11.82, 11.58, 4.02], [10.42, 5.85, 4.0], [11.71, 2.03, 5.21], [12.24, 7.82, 1.1], [3.18, 0.41, 0.42], [1.74, 9.77, 8.01]], "Si": [[13.53, 12.86, 12.16], [0.87, 0.86, 10.71], [8.4, 9.17, 2.87], [10.41, 10.64, 12.06], [10.07, 3.44, 13.75], [4.69, 13.16, 7.94], [2.3, 7.38, 14.73]], "Te": [[2.1, 13.08, 2.04], [3.7, 11.41, 9.46], [12.13, 8.36, 9.58], [4.63, 7.01, 0.91], [4.77, 2.07, 6.36], [7.87, 2.42, 8.74], [1.16, 13.67, 12.36], [12.69, 13.18, 9.85], [6.9, 14.63, 3.11], [13.17, 4.41, 3.91], [5.07, 12.87, 14.46], [3.1, 5.01, 4.31], [10.03, 3.68, 11.26], [2.83, 8.96, 3.68], [0.49, 6.25, 9.37], [8.23, 7.14, 11.29], [6.09, 9.57, 13.12], [7.25, 13.05, 8.01], [6.34, 5.58, 7.13], [13.28, 1.97, 10.18], [0.61, 1.8, 1.28], [14.04, 0.01, 4.8], [1.8, 9.75, 14.05], [4.25, 7.77, 9.82], [2.42, 2.54, 11.72], [8.52, 5.08, 0.18], [7.45, 6.99, 3.71], [6.51, 10.81, 2.62], [6.05, 0.17, 11.58], [13.59, 8.62, 4.05], [12.26, 3.62, 0.2], [5.79, 9.88, 6.22], [12.29, 14.45, 13.76], [1.83, 5.98, 12.71], [0.84, 3.2, 7.26], [11.71, 7.01, 13.17], [0.6, 6.15, 1.37], [9.06, 3.57, 5.07], [3.95, 12.86, 5.5], [12.74, 11.18, 6.86], [10.5, 14.45, 6.78], [8.75, 12.49, 12.37], [9.0, 1.11, 14.23], [5.4, 3.62, 2.76], [10.59, 11.64, 1.12], [9.79, 9.8, 4.96], [1.47, 0.04, 8.4], [11.67, 4.59, 7.92]]}}, "density": {"method": "The volume that VASP's r²SCAN+rVV10 gave after the learned potential's quench.", "known_error": "It was about 4% under the measured density in 32 chalcogenide glasses and films.", "g_per_cm3": 5.48}, "thermal_conductivity": {"method": "Calculated by the harmonic theory of Allen and Feldman, in r²SCAN+rVV10 without spin, by our plane-wave PAW DFT code. That relaxed the cell's atoms again at its volume, to 0.003 eV/Å, and found its force constants by perturbation theory, at 300 eV and Γ. They were interpolated to 4×4×4 wavevectors, with the long-ranged forces of the Born charges. A mode's diffusivity sums its couplings to the others by the heat flux, and we gave that sum's delta function a Gaussian's standard deviation of 0.31 meV, which is four spacings of the lower half of the modes. The modes have Bose–Einstein statistics, and the structure is frozen at every temperature. Anharmonicity, the long free paths of sound waves, any electrons' heat and a film's interfaces are left out.", "known_error": "It usually reads low, and it failed its check on changes. For about 35 chalcogenide glasses and films at room temperature, it gave a median of about 0.75 of the measured value, and 0.6 to 1.15 for eight in ten. Most bulk selenides read about 0.7, as did Ge₂Sb₂Te₅, the best-measured film, while one laboratory's films and two Te-rich glasses mostly read high. It followed the changes among bulk Ge–Ga–Se glasses, but among like tellurides it did worse than assuming none. Other temperatures are unchecked, and many such glasses soften or crystallise below 600 K.", "at_300_k_w_per_m_k": 0.152, "along_x_y_and_z_at_300_k_w_per_m_k": [0.149, 0.151, 0.156], "by_temperature_w_per_m_k": {"100 K": 0.142, "150 K": 0.148, "200 K": 0.15, "250 K": 0.151, "300 K": 0.152, "400 K": 0.153, "500 K": 0.153, "600 K": 0.153}}, "dielectric_response": {"method": "Perturbation theory in r²SCAN+rVV10 by our DFT code, on one shifted k-point, with the ions' part from the harmonic modes at Γ. One soft mode can dominate that part in a cell.", "known_error": "These weren't checked against measurements, and defect levels in a quenched cell's gap can inflate them. In 99 chalcogenide cells the electronic constant was a median 6% above that of a method in VASP, and the static one 9%. In this cell, the program warned that the k-points may be too few for this response.", "electronic_dielectric_constant": 18.0, "static_dielectric_constant": 34.6, "mean_born_charges_e": {"Ge": 1.77, "Sb": 1.93, "Si": 1.88, "Te": -2.0}}, "run_times": ["r²SCAN+rVV10 relaxation, perturbation theory with a field and Allen–Feldman sums in our DFT code (100 atoms): 1,087 s on 16 vCPUs (AMD EPYC)."]}